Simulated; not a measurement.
{"formula": "K3Pb2NbS6", "space_group": "C2/m", "property": "spin–orbit splittings at the band edges", "method": {"name": "r²SCAN with spin–orbit coupling", "program": "dft", "known_error": "In our tests on 11 semiconductors with no atom heavier than tellurium, r²SCAN's split-off energies were typically 5% under the measured ones (in Carrier and Wei, arXiv:cond-mat/0403409), while its gaps are usually too narrow, and its spin splittings have had only one test against measurement (Sakano et al., arXiv:1205.3005)."}, "notes": ["The bands, and so the gap, were made self-consistent with spin–orbit coupling, with no atom moved.", "The crystal has an inversion, which with time reversal keeps every level twofold, so no band's spins are split.", "Coordinates of k are in the reciprocal axes of the conventional cell."], "caution": "The crystal's structure or ground state is in some doubt; see the notes after the results.", "structure": {"cell": {"a": 7.097, "b": 12.246, "c": 7.441, "beta": 108.64}, "sites": [["K", "2a", 0, 0, 0], ["K", "4g", 0, 0.3235, 0], ["Pb", "4h", 0, 0.1651, 0.5], ["Nb", "2d", 0, 0.5, 0.5], ["S", "4i", 0.2805, 0, 0.7046], ["S", "8j", 0.2127, 0.3544, 0.7018]], "relaxed_in": "r²SCAN+rVV10", "starting_structure": "a calculated one from the Alexandria database"}, "values": {"r²SCAN_gap_without_the_coupling_eV": 0.98, "r²SCAN_gap_with_the_coupling_eV": 0.91, "valence_top_at": "near k = (0.5, 0.5, −0.38)", "conduction_bottom_at": "zone-boundary point k = (0, 1, 0.5)", "valence_spin_splitting_meV": 0, "valence_spin_splitting_coefficient_α_eV_Å": 0, "conduction_spin_splitting_meV": 0, "conduction_spin_splitting_coefficient_α_eV_Å": 0}, "ground_state": {"method": "r²SCAN+rVV10", "program": "dft", "energy_above_hull_meV_per_atom": 42, "magnetic_order": "none"}, "notes_on_the_results": {"notes": ["Without the coupling, neither edge is a threefold level that lies clear of the other bands, so no split-off energy is given.", "The remaining notes are on the crystal's structure and ground state.", "Spin–orbit coupling narrows the gap in r²SCAN+rVV10 little, if at all. In our tests on such compounds of Pb, Bi or Po, that gap was typically 20 to 30% narrower than HSE06's, which may itself be too wide."]}, "run_times": {"this_property": ["r²SCAN single point, 2 runs (12 atoms): 14 s (32 k-points) and 19 s (135 k-points) on 4 vCPUs (Intel Xeon).", "r²SCAN single point with band energies (12 atoms, 32 k-points, bands at 76 k-points): 8 s on 16 vCPUs (Intel Xeon).", "r²SCAN single point with band energies (12 atoms, 32 k-points, bands at 47 k-points): 20 s on 4 vCPUs (Intel Xeon).", "r²SCAN+SOC single point with band energies (12 atoms, 32 k-points, with a search for the band edges over many further k-points): 29 s on 16 vCPUs (Intel Xeon).", "Together these used 13 vCPU-minutes."]}}